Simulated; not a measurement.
{"formula": "VCuSb", "space_group": "P4/nmm", "property": "magnetic moments under pressure", "method": {"name": "r²SCAN, from cells of slightly less and more volume with the shape and atoms relaxed, at 0 K", "program": "dft", "known_error": "In our tests of r²SCAN on three strongly magnetic metals, the net moment's fall with pressure was within 12% of the measured one in two of them, but three times too small in YFe₂, and in 29 crystals whose d ln m/d ln V was 1 or more, another meta-GGA found no magnetic order in half, and typically differed by a factor of two in the rest."}, "notes": ["r²SCAN can give V, Cr or Mn moments that are too large, or that the real metal lacks, and may then make it far too soft. In one test, on ten metals in which a third or more of the atoms were of those elements and had at least 1 μB, three bulk moduli were 24 to 43% below the measured ones, and the rest within 18%.", "The values leave out spin–orbit coupling."], "caution": "The crystal's structure or ground state is in some doubt; see the notes after the results.", "structure": {"origin_choice": 2, "cell": {"a": 3.907, "c": 6.559}, "sites": [["V", "2a", 0.75, 0.25, 0], ["Cu", "2c", 0.25, 0.25, 0.2824], ["Sb", "2c", 0.25, 0.25, 0.6936]], "relaxed_in": "r²SCAN", "starting_structure": "a calculated one from the Alexandria database"}, "values": {"log_moment_slope_with_log_volume": 2.81, "hydrostatic_bulk_modulus_GPa": 95.5}, "ground_state": {"method": "r²SCAN", "program": "dft", "energy_above_hull_meV_per_atom": 44, "magnetic_order": "antiferromagnetic"}, "notes_on_the_results": {"notes": ["With 2% less and more volume (steps of 0.02 in ln V), and the shape and atoms relaxed, in the same magnetic order, the pressure changes by +2.01 and −1.81 GPa, which is a bulk modulus of 95.5 GPa. Each 1% of volume changes a by 0.37% and c by 0.26%.", "The integral of the spin density's size, which is 0.55 μB per atom, changes by −5.84% when squeezed and by +5.41% when stretched, so d ln m/d ln V is 2.81.", "The remaining notes are on the crystal's structure and ground state.", "Only some starts reach its moments, and DFT often gives such a metal moments that the real one lacks, so this one's may not be real."]}, "run_times": {"this_property": ["r²SCAN relaxation in a fixed cell, 5 runs (6 atoms, 810 k-points, spin-polarised): from 12 s (1 step) to 23 s (3 steps) on 16 vCPUs (AMD EPYC), summing to 92 s."]}}